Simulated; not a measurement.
{"formula": "YAuS2", "space_group": "Pnma", "property": "orbital make-up of the electronic states", "method": {"name": "r²SCAN, with Löwdin's projections of the states", "program": "our DFT code", "known_error": "In our tests on 61 crystals, our DFT code and VASP agreed within 0.05 eV on a centre and 1 point on a share nine times in ten, but another choice of orbitals often changes a share by 10 to 60% of itself, and typically moves a centre by 0.1 eV, or by 0.3 for an early metal's d and 0.7 for a metal's p."}, "notes": ["Our DFT code projects the states on free atoms' orbitals, made orthogonal by Löwdin's method, and our own script averages over energy, so counts and shares are approximate.", "A shell's centre is the mean energy of the middle 80% of its filled states, over all its element's atoms, and its marks are the means around their 10% and 90% points. Its count includes its share of the bonds, so a formally empty shell has one too.", "Energies are from the valence-band top, and states are counted down to −12 eV, or −17 for Y 4d and S 3p. A shell may have gaps between its marks, so its centre is a mean and needn't be a level. Weight in a distant band can pull a mark far out, and the centre too.", "The shares of the highest filled and the lowest empty state are means over any states that are degenerate with them. Those within 0.3 eV can differ, since a flatter band nearby can outweigh that state.", "The rest of the states lies in shells that aren't named, such as most elements' outer s, or in no orbital, as between the atoms. Most metals' empty p shells aren't projected on, so their neighbours' counts and shares take in part of that weight.", "The d shell of Y is wide enough to take in part of the neighbours' states, so its weight in the filled states can be too high.", "These states are calculated without spin–orbit coupling, which would split Au 5d.", "The remaining notes are on the crystal's structure and ground state.", "The gap in r²SCAN is typically 20 to 30% too narrow, by our tests."], "values": {"filled_shells": {"Y 4d": {"electrons_per_atom": 1.7, "centre_eV": null, "lower_mark_eV": null, "upper_mark_eV": -0.9}, "Au 5d": {"electrons_per_atom": 9.5, "centre_eV": -2.75, "lower_mark_eV": -4.5, "upper_mark_eV": -1.0}, "S 3p": {"electrons_per_atom": 4.8, "centre_eV": -2.35, "lower_mark_eV": -4.7, "upper_mark_eV": -0.6}}, "shares_within_0.3_eV_of_the_valence_band_top_percent": {"S 3p": 68, "Au 5d": 21, "Y 4d": 3, "the rest": 7}, "shares_within_0.3_eV_of_the_conduction_band_bottom_percent": {"Y 4d": 52, "S 3p": 9, "Au 5d": 4, "the rest": 35}, "shares_of_the_highest_filled_state_percent": {"S 3p": 78, "Au 5d": 20, "Y 4d": 1, "the rest": 2}, "shares_of_the_lowest_empty_state_percent": {"Y 4d": 60, "S 3p": 7, "Au 5d": 3, "the rest": 31}}, "structure": {"cell": {"a": 12.948, "b": 4.11, "c": 7.221}, "sites": [["Y", "4c", 0.1449, 0.25, 0.0169], ["Au", "4c", 0.3972, 0.25, 0.0233], ["S", "4c", 0.2993, 0.25, 0.7549], ["S", "4c", 0.4499, 0.25, 0.3277]], "relaxed_in": "r²SCAN", "starting_structure": "a calculated one from the Open Quantum Materials Database"}, "ground_state": {"method": "r²SCAN", "program": "our DFT code", "energy_above_hull_meV_per_atom": 32, "magnetic_order": "none"}, "notes_on_the_results": {"notes": ["Part of Y 4d lies far down, among the s bands, which pull its lower mark down to −11.5 eV, and can pull its centre too, which comes out at −3.39 eV, so neither is given as a value."]}, "run_times": {"this_property": ["Our DFT code, r²SCAN single point with density of states (16 atoms, 72 k-points, 560-point k-mesh for the density of states): 33 s on 16 vCPUs (AMD EPYC)."]}}